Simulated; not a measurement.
{"formula": "InSeS", "space_group": "P2_1/c", "property": "Seebeck coefficient against doping and temperature", "of": {"carriers": "electrons"}, "method": {"name": "Boltzmann equation at a constant relaxation time, on r²SCAN's bands with spin–orbit coupling and without rVV10", "program": "The DFT code and BoltzTraP2 26.3.1", "known_error": "In our only tests with gaps over 1 eV in r²SCAN, on three oxides and TiCoSb, whose gaps reach 2.2 eV, it fell short of all 14 measured coefficients, typically by a third. Our checks add no k-points between the lines that a note describes, so a value can occasionally be off by several times what they show, above all where many bands cross near an edge, as in a supercell."}, "notes": ["Each mass is that of one parabolic band with as many electrons and the same conductivity or Seebeck coefficient.", "The values without an axis are for grains of all orientations side by side. In so low a symmetry the axes are the conductivity's principal ones, which are found anew at each doping and temperature.", "While one sign of carrier conducts, the coefficient depends on how the relaxation time changes with energy, and not on its length. The second set of values has scattering in proportion to the density of states, which in doped crystals missed measurements by more, nearly always falling short, and sometimes had the wrong sign.", "The highest power factor is sought among the dopings of 10¹⁷ to 10²¹ per cm³ that give the coefficient the carriers' own sign, and leave the Fermi level within 0.5 eV of the gap.", "Doping only moves the Fermi level in the static crystal's bands, which is crude at 10²¹ per cm³. Phonon drag and polarons are left out, and whether the crystal can be so doped or so heated isn't calculated.", "The remaining notes are on the crystal's structure and ground state.", "The gap in r²SCAN+rVV10 is typically 20 to 30% too narrow, by our tests."], "structure": {"cell": {"a": 5.402, "b": 8.576, "c": 6.69, "beta": 91.77}, "sites": [["In", "4e", 0.0271, 0.0781, 0.2452], ["Se", "4e", 0.3508, 0.5966, 0.5383], ["S", "4e", 0.1678, 0.1604, 0.5877]], "relaxed_in": "r²SCAN+rVV10", "starting_structure": "a calculated one from the Alexandria database"}, "values": {"net_doping_per_cm3": [1e+18, 1e+19, 1e+20, 1e+21], "seebeck_coefficient_microvolt_per_K": {"300 K": [-496, -300, -127, -27], "600 K": [-589, -391, -202, -55], "900 K": [-642, -444, -250, -84]}, "seebeck_coefficient_with_scattering_by_density_of_states_microvolt_per_K": {"300 K": [-444, -248, -77, -7], "600 K": [-529, -332, -145, -13], "900 K": [-583, -385, -192, -29]}, "seebeck_coefficient_by_axis_microvolt_per_K": {"best conducting": {"300 K": [-495, -300, -128, -21], "600 K": [-589, -392, -203, -46], "900 K": [-639, -441, -246, -72]}, "second": {"300 K": [-488, -292, -115, -29], "600 K": [-574, -376, -187, -56], "900 K": [-629, -431, -238, -83]}, "third": {"300 K": [null, null, -149, -38], "600 K": [-619, -422, -231, -81], "900 K": [-676, -478, -284, -118]}}, "conductivity_over_relaxation_time_1e18_per_ohm_m_s": {"300 K": [0.053, 0.52, 4.8, 28], "600 K": [0.044, 0.44, 4.1, 26], "900 K": [0.036, 0.35, 3.4, 23]}, "conductivity_over_relaxation_time_by_axis_1e18_per_ohm_m_s": {"best conducting": {"300 K": [0.088, 0.87, 8.0, 48], "600 K": [0.073, 0.73, 6.9, 43], "900 K": [0.059, 0.59, 5.6, 36]}, "second": {"300 K": [0.053, 0.52, 4.6, 21], "600 K": [0.04, 0.4, 3.6, 19], "900 K": [0.03, 0.3, 2.8, 17]}, "third": {"300 K": [null, null, 1.9, 17], "600 K": [0.018, 0.18, 1.8, 16], "900 K": [0.017, 0.17, 1.7, 15]}}, "undoped_seebeck_coefficient_microvolt_per_K": {"900 K": -373}, "undoped_seebeck_coefficient_with_scattering_by_density_of_states_microvolt_per_K": {"900 K": -711}, "undoped_seebeck_coefficient_by_axis_microvolt_per_K": {"best conducting": {"900 K": -458}, "second": {"900 K": -181}, "third": {"900 K": -659}}, "undoped_conductivity_over_relaxation_time_1e18_per_ohm_m_s": {"900 K": 0.00055}, "undoped_conductivity_over_relaxation_time_by_axis_1e18_per_ohm_m_s": {"best conducting": {"900 K": 0.00076}, "second": {"900 K": 0.00067}, "third": {"900 K": 0.00022}}, "undoped_carriers_of_each_sign_per_cm3": {"900 K": 1.1e+16}, "fermi_level_above_the_conduction_band_bottom_eV": {"300 K": [-0.09, -0.02, 0.06, 0.27], "600 K": [-0.23, -0.11, 0.02, 0.25], "900 K": [-0.4, -0.23, -0.04, 0.22]}, "conductivity_mass_in_electron_masses": {"300 K": [0.54, 0.54, 0.59, 0.99], "600 K": [0.64, 0.65, 0.69, 1.1], "900 K": [0.79, 0.79, 0.83, 1.2]}, "seebeck_mass_in_electron_masses": {"300 K": [1.0, 1.0, 1.0, 0.88], "600 K": [1.0, 1.0, 1.1, 0.93], "900 K": [1.1, 1.1, 1.1, 0.98]}, "highest_power_factor_over_relaxation_time_1e10_W_per_m_K2_s": {"300 K": 7.8, "600 K": 18, "900 K": 25}, "doping_at_that_power_factor_per_cm3": {"300 K": 8e+19, "600 K": 2e+20, "900 K": 3e+20}, "seebeck_coefficient_at_that_power_factor_microvolt_per_K": {"300 K": -139, "600 K": -160, "900 K": -172}, "gap_of_these_bands_eV": 1.6}, "ground_state": {"method": "r²SCAN+rVV10", "program": "dft", "energy_above_hull_meV_per_atom": 94, "magnetic_order": "none"}, "notes_on_the_results": {"notes": ["The bands have a gap of 1.60 eV, against a gap of 1.63 eV without spin–orbit coupling.", "Within 0.3 eV of their bottom, the conduction bands have minima at a point near k = (0.18, 0, −0.05) (2 valleys). Here k is in the reciprocal axes of the conventional cell. Valleys with a barrier of under 15 meV between them count as one. Where two bands cross, the interpolation can make the crossing look like a valley.", "The sums count the calculated bands' states within 1.2 eV of the band edges, with BoltzTraP2's limit on the Fermi function's argument (fd._FD_XMAX) set to 60. For the second set, our script finds the mean squared velocity at each energy in bins of 0.005 meV, on up to eight randomly shifted k-meshes.", "BoltzTraP2 interpolated the bands from 780 k-points that symmetry leaves distinct, and misses further points near the edges by about 1 meV. The crystal's lattice planes lie up to 8.6 Å apart, so each k-point near a band edge was put on a line of 12 across the zone, at right angles to those planes. As a check, the sums were repeated with lines of half as many, and with a Fourier series that is smoother from one line to the next, each time with other random shifts. That changes the given tables of Seebeck coefficients and conductivities by 4% or less, with a coefficient's size taken as at least 86 μV/K and at most 500. Any that it changes by over 5%, or doesn't give, is null, as is an axis's coefficient wherever its conductivity is. So is any mass or power factor that rests on one, or itself changes by over 10%, or whose best doping isn't settled.", "The undoped values hang on the gap, and the coefficient above all on the assumption that electrons and holes have the same relaxation time. At 900 K they hold only for a perfect crystal, since a real one's defects can outnumber so few carriers. At 300 and 600 K so few carriers cross the gap that they aren't given."]}, "run_times": {"this_property": ["r²SCAN single point, 2 runs (12 atoms): 12 s (36 k-points) and 23 s (120 k-points) on 4 vCPUs (AMD EPYC).", "r²SCAN single point with band energies (12 atoms, 36 k-points, bands at 100 k-points): 11 s on 16 vCPUs (AMD EPYC).", "r²SCAN single point with band energies, 2 runs (12 atoms, 36 k-points): 15 s (bands at 15 k-points) and 19 s (bands at 30 k-points) on 4 vCPUs (AMD EPYC).", "r²SCAN+SOC single point with band energies, 3 runs (12 atoms, 36 k-points): from 21 s (bands at 42 k-points) to 81 s (bands at 219 k-points) on 16 vCPUs (AMD EPYC), summing to 2.6 min.", "r²SCAN+SOC single point with band energies, 2 runs (12 atoms, 36 k-points): 67 s (bands at 196 k-points) and 80 s (bands at 195 k-points) on 16 vCPUs (Intel Xeon).", "BoltzTraP2, band interpolation and Boltzmann transport, 3 runs (12 atoms, 12 bands): from 13 s (780 irreducible k-points) to 20 s (579 irreducible k-points) on 4 vCPUs (Intel Xeon), summing to 46 s.", "BoltzTraP2, band interpolation and search for valleys (12 atoms, 12 bands, 395 irreducible k-points): 4 s on 4 vCPUs (AMD EPYC).", "Together these used 92 vCPU-minutes."]}}